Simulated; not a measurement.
{"formula": "Sc3Pt4Zn4", "space_group": "Immm", "property": "relaxed structure and formation energy", "method": {"name": "r²SCAN", "program": "our DFT code", "known_error": "On alloys and other crystals with few anions or none in our tests, it missed measured formation enthalpies by 0.05 eV per atom and volumes by 1.5% on average. Its competing phases and elements may have used any of our builds. Put on one zero, their energies agreed within 0.13 meV per atom in nine of ten, but about one magnetic run in fifty ended in another state."}, "notes": ["A learned potential took the relaxation's first steps, and DFT finished it. No distortion of lower symmetry was looked for, except any that an order of spins or orbitals brings, so the crystal may be unstable against one.", "The values with spin–orbit coupling rest on a further run, with no atom moved. All the others leave it out. In our tests on six compounds, our DFT code and VASP differed by 0.01 eV per atom on average in the coupling's effect on the formation energy.", "The hull is built from a list of measured and predicted phases of these elements, in the same method. Most of those were relaxed by a learned potential and then loosely by DFT, which in a few left the potential's cell as it was.", "In our tests the cohesive energies of 22 transition metals missed by 0.4 eV per atom on average, and a compound carries its elements' errors in proportion.", "The states at the Fermi level are averaged over about 0.1 eV.", "A label such as Sc1 counts that element's sites, in the structure's order.", "The formation energy is relative to hcp Sc (ferromagnetic in r²SCAN, unlike the real metal; the moments lower that metal by about 40 meV per Sc atom), fcc Pt and hcp Zn.", "Our list of phases has no other structure of this formula, so none was compared."], "values": {"formation_energy_eV_per_atom": -0.862, "energy_above_hull_meV_per_atom": 92, "cohesive_energy_eV_per_atom": 4.56, "band_gap_eV": 0.0, "states_at_fermi_level_per_eV_per_atom": 0.41, "unenhanced_sommerfeld_coefficient_mJ_per_K2_per_mol_of_atoms": 0.97, "density_g_per_cm3": 10.27, "volume_Å3_per_atom": 17.3, "magnetic_order": "none", "formation_energy_with_spin_orbit_eV_per_atom": -0.84, "band_gap_with_spin_orbit_eV": 0.0, "states_at_fermi_level_with_spin_orbit_per_eV_per_atom": 0.44, "dimensions_of_bonding": 3, "is_polar": false, "nearest_neighbours_Å": {"Pt–Zn": 2.5, "Sc–Pt": 2.81}, "neighbours": {"Sc1": "6 Pt (4 at 2.93 and 2 at 3.19 Å), 8 Zn at 3.36 Å and 2 Sc at 3.67 Å", "Sc2": "6 Pt (2 at 2.81 and 4 at 2.85 Å), 6 Zn (4 at 2.97 and 2 at 3.30 Å) and 3 Sc (1 at 3.27 and 2 at 3.67 Å)", "Pt1": "2 Zn at 2.50 Å (144° apart), 6 Sc (4 at 2.85 and 2 at 2.93 Å) and 1 Pt at 2.89 Å", "Pt2": "6 Zn (4 at 2.51 and 2 at 2.62 Å) and 3 Sc (2 at 2.81 and 1 at 3.19 Å)", "Zn": "4 Pt (1 at 2.50, 2 at 2.51 and 1 at 2.62 Å), 3 Zn (2 at 2.94 and 1 at 3.03 Å) and 5 Sc (2 at 2.97, 1 at 3.30 and 2 at 3.36 Å)"}, "lowest_mixture_of_other_formulas": [{"formula": "ScPtZn", "space_group": "Cmcm", "share_of_atoms": 0.636, "formation_energy_eV_per_atom": -1.015, "structure_is_from": "the Materials Project"}, {"formula": "ScPt2Zn", "space_group": "I4/mmm", "share_of_atoms": 0.242, "formation_energy_eV_per_atom": -1.048, "structure_is_from": "OQMD"}, {"formula": "PtZn3", "space_group": "I4/mmm", "share_of_atoms": 0.121, "formation_energy_eV_per_atom": -0.441, "structure_is_from": "the Materials Project"}], "energy_above_that_mixture_meV_per_atom": 92}, "structure": {"cell": {"a": 3.666, "b": 7.468, "c": 13.9}, "sites": [["Sc", "2a", 0, 0, 0], ["Sc", "4j", 0.5, 0, 0.3823], ["Pt", "4h", 0, 0.1936, 0.5], ["Pt", "4i", 0, 0, 0.2294], ["Zn", "8l", 0, 0.2973, 0.3288]], "relaxed_in": "r²SCAN", "before_relaxation": {"source": "a calculated one from the Alexandria database", "space_group": "Immm", "cell": {"a": 3.702, "b": 7.457, "c": 14.159}, "sites": [["Sc", "2a", 0, 0, 0], ["Sc", "4j", 0.5, 0, 0.3833], ["Pt", "4h", 0, 0.1949, 0.5], ["Pt", "4i", 0, 0, 0.2329], ["Zn", "8l", 0, 0.3, 0.3302]]}}, "notes_on_the_results": {"notes": ["No lower state came from starting with parallel or opposed spins."]}, "run_times": {"relaxation_and_ground_state": ["The learned potential PET-MAD, first guess at the structure, which DFT may not use (11 atoms): 13 s on 4 vCPUs (AMD EPYC).", "Our DFT code, r²SCAN single point, 6 runs (11 atoms): from 19 s (192 k-points, light settings) to 43 s (192 k-points, spin-polarised, light settings) on 4 vCPUs (Intel Xeon), summing to 3.3 min.", "Our DFT code, r²SCAN single point, 5 runs: from 19 s (22 atoms, 96 k-points, spin-polarised, light settings) to 47 s (22 atoms, 144 k-points, spin-polarised, light settings) on 16 vCPUs (Intel Xeon), summing to 2.4 min.", "Our DFT code, r²SCAN relaxation, 2 runs (11 atoms): 16 s (225 k-points, 6 steps) and 24 s (540 k-points, 5 steps) on 16 vCPUs (Intel Xeon).", "Our DFT code, r²SCAN single point with band energies (11 atoms, 288 k-points, bands at 193 k-points): 17 s on 16 vCPUs (Intel Xeon).", "Our DFT code, r²SCAN single point with density of states (11 atoms, 135 k-points, 1,080-point k-mesh for the density of states): 15 s on 16 vCPUs (Intel Xeon).", "Our DFT code, r²SCAN+SOC single point with density of states (11 atoms, 135 k-points, 1,080-point k-mesh for the density of states): 42 s on 16 vCPUs (Intel Xeon).", "Together these used 83 vCPU-minutes."]}}